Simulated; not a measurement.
{"formula": "Cd(H2PO3)2·H2O", "space_group": "P-1", "property": "orbital make-up of the electronic states", "method": {"name": "r²SCAN+rVV10, with Löwdin's projections of the states", "program": "our DFT code", "known_error": "In our tests on 61 crystals, our DFT code and VASP agreed within 0.05 eV on a centre and 1 point on a share nine times in ten, but another choice of orbitals often changes a share by 10 to 60% of itself, and typically moves a centre by 0.1 eV, or by 0.3 for an early metal's d and 0.7 for a metal's p."}, "notes": ["Our DFT code projects the states on free atoms' orbitals, made orthogonal by Löwdin's method, and our own script averages over energy, so counts and shares are approximate.", "A shell's centre is the mean energy of the middle 80% of its filled states, over all its element's atoms, and its marks are the means around their 10% and 90% points. Its count includes its share of the bonds, so a formally empty shell has one too.", "What a shell has below the lowest energy that is counted, as in the 2s bands of N, O and F, is left out, so its count can be short.", "In our tests against measurement (in arXiv:1505.05245 and arXiv:2007.11150), r²SCAN put the d states of Zn and Cd 1.6 to 3.2 eV too high.", "Energies are from the valence-band top, and states are counted down to −12 eV, or −17 for Cd 4d. A shell may have gaps between its marks, so its centre is a mean and needn't be a level. Weight in a distant band can pull a mark far out, and the centre too.", "The shares of the highest filled and the lowest empty state are means over any states that are degenerate with them. Those within 0.3 eV can differ, since a flatter band nearby can outweigh that state.", "The remaining notes are on the crystal's structure and ground state.", "The gap in r²SCAN+rVV10 is typically 20 to 30% too narrow, by our tests."], "caution": "Some of these results are doubtful; see the notes after them.", "structure": {"cell": {"a": 6.739, "b": 7.369, "c": 7.902, "alpha": 113.59, "beta": 111, "gamma": 94.9}, "sites": [["Cd", "2i", 0.0706, 0.2651, 0.3712], ["H", "2i", 0.1368, 0.8435, 0.0646], ["H", "2i", 0.1357, 0.4377, 0.9404], ["H", "2i", 0.31, 0.7698, 0.9758], ["H", "2i", 0.3714, 0.9501, 0.5994], ["H", "2i", 0.3944, 0.2551, 0.1264], ["H", "2i", 0.4841, 0.3104, 0.6987], ["P", "2i", 0.188, 0.2582, 0.8401], ["P", "2i", 0.3888, 0.7477, 0.5311], ["O", "2i", -0.0018, 0.0799, 0.7678], ["O", "2i", 0.1577, 0.7758, 0.9397], ["O", "2i", 0.1908, 0.6217, 0.5213], ["O", "2i", 0.2508, 0.2716, 0.6788], ["O", "2i", 0.3686, 0.6744, 0.3094], ["O", "2i", 0.3888, 0.2529, 0.3262], ["O", "2i", 0.4083, 0.2571, 0.0043]], "relaxed_in": "r²SCAN+rVV10", "starting_structure": "a measured one from the Crystallography Open Database"}, "values": {"filled_shells": {"Cd 4d": {"electrons_per_atom": 10.0, "centre_eV": -5.35, "lower_mark_eV": -6.3, "upper_mark_eV": -3.1}, "H 1s": {"electrons_per_atom": 0.6, "centre_eV": -5.0, "lower_mark_eV": -8.6, "upper_mark_eV": -0.6}, "P 3p": {"electrons_per_atom": 1.5, "centre_eV": -5.07, "lower_mark_eV": -7.3, "upper_mark_eV": -2.3}, "O 2p": {"electrons_per_atom": 5.1, "centre_eV": -2.7, "lower_mark_eV": -7.0, "upper_mark_eV": -0.4}}, "shares_within_0.3_eV_of_the_valence_band_top_percent": {"O 2p": 84, "H 1s": 8, "Cd 4d": 4, "P 3p": 1, "the rest": 3}, "shares_within_0.3_eV_of_the_conduction_band_bottom_percent": {"P 3p": 11, "H 1s": 9, "O 2p": 7, "the rest": 73}, "shares_of_the_highest_filled_state_percent": {"O 2p": 83, "H 1s": 9, "Cd 4d": 5, "P 3p": 1, "the rest": 3}, "shares_of_the_lowest_empty_state_percent": {"H 1s": 11, "P 3p": 10, "O 2p": 6, "the rest": 73}}, "ground_state": {"method": "r²SCAN+rVV10", "program": "our DFT code", "energy_above_hull_meV_per_atom": 9, "magnetic_order": "none"}, "notes_on_the_results": {"notes": ["The rest of the states lies in shells that aren't named, such as most elements' outer s, or in no orbital, as between the atoms. At the conduction-band bottom it is so large that the named shells are a poor description. Most metals' empty p shells aren't projected on, so their neighbours' counts and shares take in part of that weight."]}, "run_times": {"this_property": ["Our DFT code, r²SCAN+rVV10 single point with density of states (32 atoms, 4×4×4 k-mesh, 9×9×9 k-mesh for the density of states): 76 s on 16 vCPUs (AMD EPYC)."]}}